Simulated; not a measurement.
{"series": "Pt through sheets with a six-atom hole (one ring) whose 6 rim atoms each carry one H", "what_changes": "the sheet", "about": "These values are gathered from the members' own records, and the series may have further members that aren't given here. A pair of members is compared in the methods that have both. The methods disagree on it if two put it in opposite orders, each by more than any stated margin, and it's otherwise too close to tell if one is within that margin. Signs are counted likewise. A percentage is null where the mean size is within the margin. Agreement between methods doesn't show that they're right.", "quantities": [{"quantity": "the barrier for one neutral atom to pass through, from where it lands on the upper face (0 where it falls into the opening; a low one can hide a deep trap, as it leaves out the energy to get away), in eV", "methods_and_checks": ["Plane-wave PAW DFT in our DFT code, on a neutral, free-standing sheet. r²SCAN+rVV10 (in TaS₂ and NbS₂, rev-vdW-DF2) relaxed the minima and paths, which the learned potential PET-MAD-S 1.6 proposed, and the other functionals are single points at its structures. The barriers are unchecked, as we found no measured one for a metal's passage through a known opening. Against related measurements, mostly on supported sheets or bulk crystals, r²SCAN+rVV10 missed two of our marks. Taking a top under the free atom's energy plus 0.3 eV as passable, it gave 4 of 5 reported outcomes (3 of them inferred with DFT's help), but not the only one that was blocked, Au at bilayer silica. For K on graphene it gave a binding 46% (0.46 eV) stronger, and a height just over 7% lower, than those on graphite, against marks of 25% and 7%. It met our marks on 6 bond lengths in graphene's holes (1.2% off on average; 4 are EXAFS fits of N-doped carbon powders) and on adatoms' sites and magnetism (5 of 6 right, but not Co's site). The search can miss a lower path or minimum. A second one, with other random starts and twice the effort, moved 5 of 58 random cases' barriers by over 0.1 eV: one down by 0.4 eV (53%), and four up by 8 to 14%. Another learned potential led DFT to a barrier over 0.1 eV lower in 2 of 27 (by 4 to 5%), and to such a deeper minimum in 1 of 28 (by 7% of its binding). Cells about twice as large moved 10 barriers by 0.05 eV on average (1.5% of their mean, but 45% of the smallest), and their binding energies by up to 7%, though the cases that depend most on the k-mesh weren't among them. In 4 cases VASP, on the same structures, differed by up to 0.02 eV in the barrier (at most 8%) and up to 0.13 eV in the binding energy (29% of that one)."], "members": [{"member": "graphene", "r²SCAN+rVV10": 0.99, "HSE06+rVV10": 1.27, "rev-vdW-DF2": 0.97, "RPBE": 1.13}, {"member": "monolayer h-BN", "note": "A trap lies on the path, out of which the atom has to climb about 2.4 eV in r²SCAN+rVV10, more than the barrier from above. The highest hop stays outside the sheet, on one face, so the crossing itself is easier than the barrier.", "r²SCAN+rVV10": 0.57, "HSE06+rVV10": 0.61, "rev-vdW-DF2": 0.56, "RPBE": 0.55}], "agreement": {"margin": 0.1, "all methods": {"on_each_member's_sign": {"agree": 2, "disagree": 0}, "on_each_pair's_order": {"agree": 1, "disagree": 0}}, "HSE06+rVV10 against r²SCAN+rVV10": {"on_each_member's_sign": {"agree": 2, "disagree": 0}, "on_each_pair's_order": {"agree": 1, "disagree": 0}, "mean_difference": 0.16, "mean_absolute_difference_as_percent_of_the_mean_size": 20.5, "mean_absolute_difference_in_changes_between_members_as_percent_of_their_mean_size": 57.1}, "rev-vdW-DF2 against r²SCAN+rVV10": {"on_each_member's_sign": {"agree": 2, "disagree": 0}, "on_each_pair's_order": {"agree": 1, "disagree": 0}, "mean_difference": -0.015, "mean_absolute_difference_as_percent_of_the_mean_size": 1.9, "mean_absolute_difference_in_changes_between_members_as_percent_of_their_mean_size": 2.4}, "RPBE against r²SCAN+rVV10": {"on_each_member's_sign": {"agree": 2, "disagree": 0}, "on_each_pair's_order": {"agree": 1, "disagree": 0}, "mean_difference": 0.06, "mean_absolute_difference_as_percent_of_the_mean_size": 10.3, "mean_absolute_difference_in_changes_between_members_as_percent_of_their_mean_size": 38.1}}}, {"quantity": "the atom's binding energy in the deepest minimum that was found at the opening with the sheet's atoms in their places, from the free atom (positive where it binds), in eV", "methods_and_checks": ["Plane-wave PAW DFT in our DFT code, on a neutral, free-standing sheet. r²SCAN+rVV10 (in TaS₂ and NbS₂, rev-vdW-DF2) relaxed the minima and paths, which the learned potential PET-MAD-S 1.6 proposed, and the other functionals are single points at its structures. The barriers are unchecked, as we found no measured one for a metal's passage through a known opening. Against related measurements, mostly on supported sheets or bulk crystals, r²SCAN+rVV10 missed two of our marks. Taking a top under the free atom's energy plus 0.3 eV as passable, it gave 4 of 5 reported outcomes (3 of them inferred with DFT's help), but not the only one that was blocked, Au at bilayer silica. For K on graphene it gave a binding 46% (0.46 eV) stronger, and a height just over 7% lower, than those on graphite, against marks of 25% and 7%. It met our marks on 6 bond lengths in graphene's holes (1.2% off on average; 4 are EXAFS fits of N-doped carbon powders) and on adatoms' sites and magnetism (5 of 6 right, but not Co's site). The search can miss a lower path or minimum. A second one, with other random starts and twice the effort, moved 5 of 58 random cases' barriers by over 0.1 eV: one down by 0.4 eV (53%), and four up by 8 to 14%. Another learned potential led DFT to a barrier over 0.1 eV lower in 2 of 27 (by 4 to 5%), and to such a deeper minimum in 1 of 28 (by 7% of its binding). Cells about twice as large moved 10 barriers by 0.05 eV on average (1.5% of their mean, but 45% of the smallest), and their binding energies by up to 7%, though the cases that depend most on the k-mesh weren't among them. In 4 cases VASP, on the same structures, differed by up to 0.02 eV in the barrier (at most 8%) and up to 0.13 eV in the binding energy (29% of that one)."], "members": [{"member": "graphene", "r²SCAN+rVV10": 2.26, "HSE06+rVV10": 2.06, "rev-vdW-DF2": 2.35, "RPBE": 1.66}, {"member": "monolayer h-BN", "note": "In r²SCAN+rVV10 a minimum with an atom of the sheet out of its place lies 1.88 eV deeper.", "r²SCAN+rVV10": 1.89, "HSE06+rVV10": 1.72, "rev-vdW-DF2": 1.98, "RPBE": 1.31}], "agreement": {"margin": 0.1, "all methods": {"on_each_member's_sign": {"agree": 2, "disagree": 0}, "on_each_pair's_order": {"agree": 1, "disagree": 0}}, "HSE06+rVV10 against r²SCAN+rVV10": {"on_each_member's_sign": {"agree": 2, "disagree": 0}, "on_each_pair's_order": {"agree": 1, "disagree": 0}, "mean_difference": -0.185, "mean_absolute_difference_as_percent_of_the_mean_size": 8.9, "mean_absolute_difference_in_changes_between_members_as_percent_of_their_mean_size": 8.1}, "rev-vdW-DF2 against r²SCAN+rVV10": {"on_each_member's_sign": {"agree": 2, "disagree": 0}, "on_each_pair's_order": {"agree": 1, "disagree": 0}, "mean_difference": 0.09, "mean_absolute_difference_as_percent_of_the_mean_size": 4.3, "mean_absolute_difference_in_changes_between_members_as_percent_of_their_mean_size": 0.0}, "RPBE against r²SCAN+rVV10": {"on_each_member's_sign": {"agree": 2, "disagree": 0}, "on_each_pair's_order": {"agree": 1, "disagree": 0}, "mean_difference": -0.59, "mean_absolute_difference_as_percent_of_the_mean_size": 28.4, "mean_absolute_difference_in_changes_between_members_as_percent_of_their_mean_size": 5.4}}}]}